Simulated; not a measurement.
{"formula": "ZrSiO4", "space_group": "I4_1/amd", "property": "point defect", "of": {"defect": "Al on Zr's site"}, "method": {"name": "DD-RSH-CAM supercell at one k-point, with the atoms relaxed from where r²SCAN left them after a search in PBEsol, and corrected for its size, with r²SCAN's changes of energy in a larger supercell of 252 atoms", "program": "VASP 6.6.1, with our DFT code for the band gap and the permittivities, and pydefect 0.10.1 for the correction", "known_error": "Four deep acceptors' levels were 0.4 to 1.2 eV deeper than measured; those tests had no larger supercell and no relaxation in the hybrid."}, "notes": ["Charges from +1 to −1 were calculated, in a supercell of 96 atoms whose images lie 11.1 Å apart. There, at one mean-value k-point, away from Γ, VASP relaxed twelve defect structures with PBEsol, and then, with r²SCAN, the best at each charge that the defect held. A relaxation stops, often at its first step in the second functional, once it is predicted to gain under 4 meV more in the first or 8 meV in the second, and that gain is counted. One that runs out of steps may have up to 50 meV left. The size correction (after Kumagai and Oba) uses a static permittivity of 11.9 to 12.6 by axis.", "This Al has no valence electron left to give once the defect's charge is −1, so at +1 the further holes are on the host's atoms, some of which may have formed a new bond. Only the nearest neighbours are listed, so longer bonds may be left out.", "The remaining notes are on the crystal's structure and ground state.", "The gap in r²SCAN is typically 20 to 30% too narrow, by our tests."], "caution": "Some of these results are doubtful; see the notes after them.", "structure": {"origin_choice": 2, "cell": {"a": 6.624, "c": 5.989}, "sites": [["Zr", "4a", 0, 0.75, 0.125], ["Si", "4b", 0, 0.25, 0.375], ["O", "16h", 0, 0.066, 0.1959]], "relaxed_in": "r²SCAN", "starting_structure": "a measured one from the Crystallography Open Database"}, "values": {"host_band_gap_eV": 8.01, "stable_charges": [1, -1], "further_charges_may_be_stable": true, "transition_levels": [{"charges": "+1/-1", "above_valence_band_eV": 2.08, "below_conduction_band_eV": 5.93}]}, "ground_state": {"method": "r²SCAN", "program": "our DFT code", "energy_above_hull_meV_per_atom": 0, "magnetic_order": "none"}, "notes_on_the_results": {"notes": ["VASP then relaxed the perfect cell and four of the defect's structures in DD-RSH-CAM, on the same lattice. The perfect cell's atoms moved by up to 0.01 Å, which gained 0.09 eV, and the defect's structures were given the same moves beforehand. The valence-band top is the perfect cell's highest level, moved by r²SCAN's step from its k-point to the true top. The gap of 8.01 eV is DD-RSH-CAM's by our DFT code on r²SCAN's structure, less the 0.03 eV by which relaxing narrowed it at the cell's k-point. DD-RSH-CAM's share of exact exchange falls from 100% at short range to 26% at long range, which is the inverse of the crystal's electronic permittivity, and is half way between at 0.3 Å. Where a band edge is made of d levels whose shell isn't full, DD-RSH-CAM's gap can be far too wide: by 1 to 3 eV in the monoxides from MnO to NiO (Liu et al., 2020, J. Phys.: Condens. Matter 32, 015502). In our tests it is 0.7 eV too wide in TiO₂, whose shell is empty, and in LiCoO₂, whose cobalt has no moment, it is 6.5 eV where HSE06 gives 4.2.", "With r²SCAN, VASP also relaxed the states that are stable or nearly so in a larger supercell, of 252 atoms whose images lie 14.5 Å apart, and corrected them likewise. That changed their energies by −0.03 eV at +1, −0.09 eV at 0 and −0.11 eV at −1. DD-RSH-CAM wasn't run in that cell, and its energies at those charges are given the same changes.", "As the Fermi level rises through the gap, the defect's charge goes from +1 to −1. (+1/−1) lies 2.08 eV above the valence-band top and 5.93 eV below the conduction-band bottom. It takes more than one electron at once, but there the charge 0 lies 0.10 eV higher, so near that a negative U isn't shown.", "Counting from the valence-band top, the study from r²SCAN's energies, in HSE06's gap of 6.4 eV, has (+1/0) unsettled at 0.48 eV; (0/−1) at 1.26 eV. That puts (0/−1) 5.19 eV below HSE06's conduction-band bottom. That study's energy at a charge of 0 isn't plain r²SCAN's, whose self-interaction tends to spread a carrier. The trapped hole's energy is taken from its orbital, as calculated in the same structure without that carrier.", "At a charge of −1, it has 6 O at 1.96 to 2.14 Å, where Zr had 8 O at 2.15 to 2.27 Å (of which 2 O are now 2.75 Å away), and lies 0.4 Å off the site. At a charge of +1, it has 6 O at 1.85 to 2.17 Å, where Zr had 8 O at 2.15 to 2.27 Å (of which 2 O are now 2.70 to 2.95 Å away), and lies 0.5 Å off the site, and one O atom has moved 1.0 Å off its site.", "The defect's own relaxation in DD-RSH-CAM gained 0.16 eV at +1, 0.08 eV at 0 and 0.11 eV at −1. With self-interaction taken out, the study in r²SCAN traps a hole 1.26 eV from the valence-band top, at a charge of 0. Methods can differ by half an eV or more on such a carrier, even on one structure.", "The following capture's numbers are only for information, and aren't settled, since one of its two states isn't counted as stable. At a charge of 0 the defect can capture an electron from the conduction-band bottom, which frees 6.02 eV. The atoms then move, by 4.7 amu^½ Å in mass-weighted distance, and give 1.57 eV to phonons, so the emission peaks at 4.45 eV. Of that relaxation, 0.36 eV is the correction for the cell's size, mostly for the ions' polarisation beyond it. The motion and its forces are only those within the cell. By the forces that set off that motion, the phonons' mean energy is 77 meV, and so the Huang–Rhys factor is 20. That makes the band 0.82 eV wide at half its height in the cold, and 0.86 eV at 300 K. The two states' parabolas cross 3.1 eV up, which is the classical barrier to capture without light. Any error in DD-RSH-CAM's gap passes into these energies. This capture is at the level (0/−1), 1.98 eV above the valence-band top and 6.02 eV below the conduction-band bottom. That isn't among the levels above, since the state at a charge of 0 misses being stable by 0.10 eV where it comes nearest. In that state, with one unpaired electron and 78% of the atoms' spin on one O, it has 6 O at 1.91 to 2.14 Å, where Zr had 8 O at 2.15 to 2.27 Å (of which 2 O are now 2.63 to 2.95 Å away), and lies 0.4 Å off the site."]}, "run_times": {"this_property": ["Our DFT code, r²SCAN DFPT permittivity and Born charges with their ground state (12 atoms, 4×4×4 k-mesh, further k-points of its own for the field's response): 9 s on 4 vCPUs (AMD EPYC).", "Our DFT code, RPA@r²SCAN dielectric matrix at one q-point with its ground state (12 atoms, 4 k-points, 1,179 empty bands, 150 eV screening cutoff): 14 s on 16 vCPUs (AMD EPYC).", "Our DFT code, DD-RSH-CAM single point (12 atoms, 45 k-points): 11 s on 16 vCPUs (AMD EPYC).", "Our DFT code, DD-RSH-CAM's screened stand-in single point with band energies (12 atoms, 45 k-points, bands at 5 k-points): 34 s on 16 vCPUs (AMD EPYC).", "Our DFT code, r²SCAN single point (12 atoms, 4×4×4 k-mesh): 5 s on 4 vCPUs (AMD EPYC).", "Our DFT code, HSE06 single point with band energies (12 atoms, 45 k-points, bands at 5 k-points): 21 s on 16 vCPUs (AMD EPYC).", "Our DFT code, r²SCAN single point with band energies (12 atoms, 192 k-points, bands at 4 k-points): 8 s on 4 vCPUs (AMD EPYC).", "Our DFT code, r²SCAN DFPT Γ-point phonons, permittivity and Born charges with their ground state (12 atoms, 4×4×4 k-mesh, further k-points of its own for the field's response): 8 s on 16 vCPUs (AMD EPYC).", "pydefect, finite-size charge corrections, 26 runs: 2 to 3 s each on 4 vCPUs, summing to 62 s.", "Its runs, timed or not, include those on the perfect crystal, and the semilocal search for the defect's structures."]}}